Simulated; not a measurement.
{"formula": "SrAl2S4", "space_group": "Fddd", "property": "point defect", "of": {"defect": "Al vacancy", "site": ["Al", "32h", 0.084, 0.303, 0.2499]}, "method": {"name": "r²SCAN supercell at one k-point, searched from several starting structures in PBEsol, corrected for its size, and set against HSE06's band edges", "program": "VASP 6.6.1, with our DFT code for the band edges and the permittivity, and pydefect 0.10.1 for the correction", "known_error": "This sort of defect wasn't checked systematically, but donors' levels deeper than 0.1 eV were 0.4 eV from measured ones on average, and anion vacancies' 0.6 eV, and localised holes were up to 0.8 eV too deep; formation energies were 0.5 eV off for Schottky and Frenkel pairs, nearly all in halides, and a like calculation of neutral oxygen vacancies was 0.8 eV off."}, "notes": ["At a charge of −1 or above, the vacancy's holes can bond the anions around it in many ways. So further starting structures brought those anions together, or moved one towards the empty site. The most promising new structures, if any, were also relaxed in r²SCAN, and count where it finds them clearly lower. A still lower one isn't ruled out.", "The remaining notes are on the crystal's structure and ground state.", "The gap in r²SCAN is typically 20 to 30% too narrow, by our tests."], "caution": "Some of these results are doubtful; see the notes after them.", "values": {"host_band_gap_eV": 4.81, "stable_charges": [3, 2, 1, -1, -2, -3], "further_charges_may_be_stable": true, "transition_levels": [{"charges": "+3/+2", "above_valence_band_eV": 0.32, "below_conduction_band_eV": 4.49}, {"charges": "+2/+1", "above_valence_band_eV": 0.84, "below_conduction_band_eV": 3.98}, {"charges": "+1/-1", "above_valence_band_eV": 1.89, "below_conduction_band_eV": 2.92}, {"charges": "-1/-2", "above_valence_band_eV": null, "below_conduction_band_eV": null}, {"charges": "-2/-3", "above_valence_band_eV": 2.97, "below_conduction_band_eV": 1.85, "kind": "hole localised at the defect"}], "formation_energy_with_fermi_level_at_valence_band_top_eV": {"+3": -0.35, "+2": -0.03, "+1": 0.8, "-1": 4.59, "-2": 6.74, "-3": 9.71}, "formation_energy_with_fermi_level_in_mid_gap_eV": 1.92, "growth_for_these_energies": {"favours_the_defect": "most", "chemical_potentials_from_elements_at_0_K_eV": {"Al": -3.49}, "in_equilibrium_with": ["elemental S", "solid SrS from the Materials Project"]}, "opposite_growth": {"chemical_potentials_from_elements_at_0_K_eV": {"Al": 0.0}, "in_equilibrium_with": ["elemental Al"], "adds_to_formation_energy_eV": 3.49}, "unpaired_electrons": {"+3": 0, "+2": 1, "+1": 0, "-1": 0, "-2": 1, "-3": 0}, "capture_of_a_carrier": {"charge_before": -2, "captures": "electron", "zero_phonon_line_eV": 1.85, "relaxation_energy_eV": 0.8, "mean_phonon_energy_meV": 34, "huang_rhys_factor": 23.8, "classical_barrier_to_nonradiative_capture_eV": 0.34, "emission_peak_if_radiative_eV": 1.04, "emission_width_at_300_K_eV": 0.51}}, "structure": {"origin_choice": 2, "cell": {"a": 12.174, "b": 20.55, "c": 21.04}, "sites": [["Sr", "8a", 0.125, 0.125, 0.125], ["Sr", "8b", 0.125, 0.125, 0.625], ["Sr", "16g", 0.125, 0.125, 0.3736], ["Al", "32h", 0.084, 0.303, 0.2499], ["Al", "32h", 0.1219, 0.2627, 0.7504], ["S", "32h", 0.0007, 0, 0.9189], ["S", "32h", 0.0009, 0.2503, 0.6693], ["S", "32h", 0.0097, 0.3459, 0.4992], ["S", "32h", 0.014, 0.0747, 0.7507]], "relaxed_in": "r²SCAN", "starting_structure": "a calculated one from the Materials Project"}, "ground_state": {"method": "r²SCAN", "program": "our DFT code", "energy_above_hull_meV_per_atom": 0, "magnetic_order": "none"}, "notes_on_the_results": {"notes": ["Charges from +3 to −3 were calculated, in a supercell of 56 atoms whose images lie 11.9 Å apart. There, at one mean-value k-point, away from Γ, VASP relaxed 54 defect structures with PBEsol, and then, with r²SCAN, the best at each charge that the defect held. A relaxation stops, often at its first step in the second functional, once it is predicted to gain under 4 meV more in the first or 8 meV in the second, and that gain is counted. One that runs out of steps may have up to 50 meV left. The size correction (after Kumagai and Oba) uses a static permittivity of 7.4 to 8.2 by axis. Of two sites it is on the one that is lowest at a charge of −3, by 0.16 eV in PBEsol. Its other charges were started only there, and on another site its levels may differ.", "Aligned by the mean electrostatic potential, HSE06's valence-band top lies 0.44 eV below r²SCAN's, and its conduction-band bottom 0.21 eV above r²SCAN's, whose gap is 4.16 eV with the supercell's settings. Unless it is said below, a deep level stays put while those edges move, so its depth changes by that edge's shift.", "The level (+1/−1) is where those two charges cross, but the charge 0 may be stable between them, since its hole might trap itself in so polar a crystal, and no distortion that would trap it was calculated. The charge of +1 may not be stable at all, since the state at a charge of 0 may lie lower. The level (−1/−2) isn't settled, since if the localised hole comes out too deep, it comes out too near the valence band. The crossing (−1/−3) doesn't depend on that, and lies 2.56 eV above the valence-band top. At the level (−2/−3) the hole is localised on a pair of S that were 3.60 Å apart. Its energy is taken from the orbital that it empties, in the distorted cell with that orbital filled, since r²SCAN would spread it out, and moves with the valence-band top from r²SCAN to HSE06.", "At a charge of −3, its 4 nearest S (at first 2.24 to 2.27 Å away) move by up to 0.4 Å outwards. At a charge of −1, its 4 nearest S (at first 2.24 to 2.27 Å away) move by up to 0.3 Å outwards and 0.6 Å inwards, and two S have formed a bond of 2.14 Å. At a charge of +1, one S atom nearby moves 2.3 Å, into the empty site, and then has 2 S at 2.10 Å. At a charge of +2, with one unpaired electron and 80% of the atoms' spin on two S, one S atom nearby moves 2.4 Å, into the empty site, and then has 2 S at 2.07 Å. At a charge of +3, one S atom nearby moves 2.2 Å, into the empty site, and then has 3 S at 2.08 to 2.17 Å. At a charge of −2 the defect has the localised hole. It is shared by two S, which close from 3.60 to 3.06 Å and hold 44% and 39% of its orbital.", "At a charge of −2 the defect can capture an electron from the conduction-band bottom, which frees 1.85 eV. The atoms then move, by 4.1 amu^½ Å in mass-weighted distance, and give 0.80 eV to phonons, so the emission peaks at 1.04 eV. Of that relaxation, 0.26 eV is the correction for the cell's size, mostly for the ions' polarisation beyond it. The motion and its forces are only those within the cell. By the forces that set off that motion, the phonons' mean energy is 34 meV, and so the Huang–Rhys factor is 24. That makes the band 0.39 eV wide at half its height in the cold, and 0.51 eV at 300 K. The two states' parabolas cross 0.34 eV up, which is the classical barrier to capture without light. Any error in HSE06's gap passes into these energies. Stiff modes rule the phonons' mean energy, so the Huang–Rhys factor is a lower bound. In our tests in GaN, this method's emission peaks were 0.15 to 0.9 eV too low.", "These further numbers aren't settled. A state at a charge of 0 isn't counted, since this method can't put a further, loosely held hole on the same footing as the trapped first one. If it is counted, then by r²SCAN's own states, at +3, +2, +1, 0, −1, −2 and −3, without the trapped one, the metastable (0/−1) lies 1.75 eV above the valence-band top.", "By this method a hole also traps itself in the perfect crystal, by 0.33 eV, so no more than the rest of its depth binds it to the defect.", "These numbers aren't settled, and are only for information. Counted from the valence-band top, the runs put the level (−1/−2) at 2.15 eV.", "With the Fermi level less than 0.12 eV above the valence-band top, or less than 1.58 eV below the conduction-band bottom, its energy is below zero, so it would form until it had pushed the Fermi level back.", "The size correction reaches 2.5 eV, so the energy at a charge of +3 and −3 is less sure. The level (+3/+2) lies inside r²SCAN's own valence band, and would leave the gap if it moved with that edge to HSE06's. By this method, the last hole at a charge of +3 is bound hardly more deeply, if at all, than one that traps itself in the perfect crystal, which gains 0.33 eV with its self-interaction avoided. So it may belong or pass to the host, and that charge may not be stable. At a charge of +3 it has in effect become S on Al's site beside a vacancy of S. No barrier to that change was calculated, so a plain vacancy may persist, with other levels. Only the nearest neighbours are listed, so longer bonds may be left out. HSE06 often makes so wide a gap too narrow, by a few tenths of an eV or, in the widest, by over 2 eV, so levels may lie further from one edge or both than is given, and one just inside the true gap may be missed. The edges' error also passes into the formation energies of charged states, and of those with a shallow or localised carrier."]}, "run_times": {"this_property": ["Our DFT code, r²SCAN single point (56 atoms, 2×2×2 k-mesh): 31 s on 4 vCPUs (AMD EPYC).", "Our DFT code, HSE06 single point with band energies (56 atoms, 4 k-points, bands at 1 k-point): 3.6 min on 32 vCPUs (AMD EPYC).", "Our DFT code, r²SCAN single point with band energies (56 atoms, 3×3×3 k-mesh, bands at 4 k-points): 23 s on 16 vCPUs (AMD EPYC).", "Our DFT code, r²SCAN DFPT Γ-point phonons, permittivity and Born charges with their ground state (56 atoms, 2×2×2 k-mesh, further k-points of its own for the field's response): 3.5 min on 16 vCPUs (AMD EPYC).", "pydefect, finite-size charge corrections, 67 runs: 2 to 3 s each on 4 vCPUs, summing to 2.8 min.", "Its runs, timed or not, include those on the perfect crystal, and any on an element, but not those behind its hull of competing phases."]}}